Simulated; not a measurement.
{"formula": "ZrGe2F8", "space_group": "C2/m", "property": "one free layer's structure and bands, and the energy to peel it off the crystal", "method": {"name": "r²SCAN+rVV10, with HSE06 for the gap that is marked so", "program": "dft", "known_error": "In our tests its exfoliation energies lay within the wide scatter of measurements for three crystals and 35% under the one measurement for a fourth, the gaps of 11 monolayers were on average a fifth narrower than tunnelling spectra give on a substrate (which itself narrows them), and the ionisation energies of three dichalcogenides were within 0.15 eV of the usual values on a substrate, so that with the narrow gaps their affinities came out 0.4 to 0.6 eV too large, while wide-gap BN's ionisation energy was 1.5 eV too small. Those tests were all without HSE06."}, "notes": ["Here k is in the reciprocal vectors of the layer's cell.", "The layer's values leave out spin–orbit coupling.", "The shortest contact between the crystal's layers is F–F.", "The layer was relaxed with about 14 Å of vacuum between its images, keeping its symmetry, and wasn't tested for distortions or unstable vibrations. Its cell is converged to about 0.3% by its stress, with any steps made between relaxations in fixed cells.", "The space group and the ground state are the bulk crystal's, as are the sizes of the errors in the later notes, though their warnings about the method hold for the layer too.", "The remaining notes are on the crystal's structure and ground state.", "The gap of a halide in r²SCAN+rVV10 is typically 25 to 35% too narrow, by our tests."], "caution": "Some of these results are doubtful; see the notes after them.", "structure": {"free_layer": {"layer_group_in_its_standard_setting": "c2/m11", "cell": {"a": 5.817, "b": 5.817, "gamma": 103.13}, "columns": ["element", "x", "y", "height_Å"], "atoms": [["Zr", 0.0, 0.0, 0.0], ["Ge", 0.6009, 0.3991, -1.405], ["Ge", 0.3991, 0.6009, 1.405], ["F", 0.8316, 0.1684, -1.34], ["F", 0.2979, 0.1009, -1.075], ["F", 0.8991, 0.7021, -1.075], ["F", 0.3733, 0.6267, -0.414], ["F", 0.6267, 0.3733, 0.414], ["F", 0.1009, 0.2979, 1.075], ["F", 0.7021, 0.8991, 1.075], ["F", 0.1684, 0.8316, 1.34]], "relaxed_in": "r²SCAN+rVV10"}, "bulk_crystal": {"cell": {"a": 9.225, "b": 7.263, "c": 5.099, "beta": 104.2}, "sites": [["Zr", "2a", 0, 0, 0], ["Ge", "4i", 0.3564, 0, 0.715], ["F", "4i", 0.1318, 0, 0.7325], ["F", "4i", 0.3838, 0, 0.0834], ["F", "8j", 0.1283, 0.1972, 0.2183]], "relaxed_in": "r²SCAN+rVV10", "starting_structure": "a calculated one from the Alexandria database"}}, "values": {"exfoliation_energy_meV_per_Å2": 14.3, "exfoliation_energy_meV_per_atom": 44, "layer_band_gap_eV": 4.99, "layer_gap_is_direct": null, "layer_least_direct_gap_eV": 5.02, "layer_least_direct_gap_at": "Γ", "layer_band_gap_hse06_eV": 5.98, "layer_ionisation_energy_eV": 7.3, "layer_electron_affinity_eV": 2.31, "layer_magnetic_order": "none", "layer_thickness_between_outermost_nuclei_Å": 2.81, "layer_strain_when_freed_percent": {"least": -1.2, "greatest": -0.4}, "layer_spacing_in_the_crystal_Å": 4.94, "shortest_contact_between_layers_Å": 2.95}, "ground_state": {"method": "r²SCAN+rVV10", "program": "dft", "energy_above_hull_meV_per_atom": 78, "magnetic_order": "none"}, "notes_on_the_results": {"notes": ["The layer's gap comes out indirect, with its valence top at k = (0.5, −0.5) and its conduction bottom at Γ, but by under 0.1 eV, too little for the method to settle.", "In HSE06, by the DFT code, at the same positions and without spin–orbit coupling, the layer's gap is 5.98 eV, direct or nearly so. The crystal's gap in HSE06 is 5.65 eV."]}, "run_times": {"this_property": ["r²SCAN+rVV10 single point, 5 runs (11 atoms): from 9 s to 12 s (both of those: 96 k-points) on 4 vCPUs (AMD EPYC), summing to 54 s.", "r²SCAN+rVV10 relaxation in a fixed cell, 4 runs (11 atoms, 16 k-points, cell with vacuum): from 8 s (5 steps) to 14 s (7 steps) on 16 vCPUs (AMD EPYC), summing to 42 s.", "r²SCAN+rVV10 single point with band energies (11 atoms, 16 k-points, bands at 49 k-points, cell with vacuum): 9 s on 16 vCPUs (AMD EPYC).", "r²SCAN+rVV10 single point with band energies (11 atoms, 16 k-points, bands at 11 k-points, cell with vacuum): 12 s on 4 vCPUs (AMD EPYC).", "HSE06 single point with band energies, 2 runs (11 atoms): 16 s (36 k-points, bands at 8 k-points) and 24 s (12 k-points, bands at 2 k-points, cell with vacuum) on 16 vCPUs (AMD EPYC).", "Together these used 29 vCPU-minutes."]}}